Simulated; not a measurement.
{"formula": "Pt2B", "space_group": "Fddd", "property": "optical response and colour of a metal", "method": {"name": "r²SCAN", "program": "dft", "known_error": "In our tests on 21 metals, its reflectance near 633 nm missed the measured one by 4 percentage points in the median, but by 19 to 28 in copper, TiN and AuAl₂, and in an earlier test by 38 in VN."}, "notes": ["The spectrum is that of independent particles, without local fields or spin–orbit coupling. The free electrons' damping isn't calculated, but taken as 0.1 eV. The transitions between bands are smeared by 0.1 eV, and their lifetimes, which would smooth peaks and dips, are left out.", "A reflectance is a flat surface's at normal incidence, and the colour is that of its mirror reflection in daylight. They and ε are means over polarisations. The film is free-standing and has that mean ε, and the sunlight is AM1.5G. The sphere is far smaller than the wavelength, and a value for a range is a mean over photon energy.", "The lowest plasmon is taken as the first energy at which ε₁ rises through zero with an ε₂ under 2, or under 5 if that zero is sharp. The strongest peak of energy loss can lie far higher. Over 8 eV ε₁ often grazes zero, so the plasmon can be many eV wide, and another zero could have counted. Its energy hasn't been tested against measurement."], "caution": "The crystal's structure or ground state is in some doubt; see the notes after the results.", "structure": {"origin_choice": 2, "cell": {"a": 6.693, "b": 8.708, "c": 10.797}, "sites": [["Pt", "32h", 0.0832, 0.3449, 0.0002], ["B", "16g", 0.125, 0.125, 0.3414]], "relaxed_in": "r²SCAN", "starting_structure": "a calculated one from the Alexandria database"}, "values": {"unscreened_plasma_energy_of_free_electrons_eV": 5.66, "least_unscreened_plasma_energy_over_polarisations_eV": 5.48, "polarisation_of_plasmon_and_onset": "none, as they are those of the mean ε", "lowest_plasmon_eV": 21.34, "interband_onset_eV": null, "reflectance_percent": {"450 nm": 48, "550 nm": 57, "633 nm": 61, "650 nm": 62}, "permittivity_at_633_nm": {"ε1": -6.7, "ε2": 20}, "interband_ε2": {"0.5 eV": 64, "0.75 eV": 45, "1 eV": 36, "1.25 eV": 30, "1.5 eV": 24, "2 eV": 19, "3 eV": 13, "5 eV": 8.9}, "plasmonic_quality_−ε1/ε2_at_633_nm": 0.33, "colour_CIELAB": {"L*": 80, "a*": 1, "b*": 8, "C*": 8}, "sunlight_absorbed_by_an_opaque_piece_percent": 37, "daylight_through_a_10_nm_film_percent": 26, "width_of_hyperbolic_range_eV": 0.0, "absorption_of_a_small_sphere_in_water_um2_per_um3": {"400 to 700 nm": 17, "700 to 1350 nm": 4.7}, "mean_interband_ε2_from_800_to_2500_nm": 38}, "ground_state": {"method": "r²SCAN", "program": "dft", "energy_above_hull_meV_per_atom": 16, "magnetic_order": "none"}, "notes_on_the_results": {"notes": ["The DFT code found the electrons' ground state again for the spectrum, with its own PAW datasets, at the structure that an earlier build had relaxed. The spectrum's ε₁ includes, at each photon energy, the part from the empty bands above those that are summed, and from the atoms' cores where their datasets allow that.", "The free electrons' plasma energy is 5.66 eV (5.5 along a, 5.5 along b and 6.0 along c). The mean ε₁ first rises through zero at 3.59 eV, but with an ε₂ of 11 that is too damped to count as a plasmon. The lowest zero that is sharp, or has little loss, is the plasmon at 21.34 eV.", "The mean ε₂ of the transitions between bands is already over 1 at 0.3 eV, the lowest energy that is looked at, so no onset is given. A clear window, in which it stays under 1 just above the plasmon, is looked for only where the plasmon lies under 5 eV.", "At 633 nm, depending on the polarisation, it reflects 66% along a, 58% along b and 59% along c, a contrast of 8 points.", "The absorption of a small sphere of it in water has no strong, clear peak between 0.5 and 5 eV, but rises to 52 μm² per μm³ by 5 eV. The sphere's plasmon needs ε₁ near −3.5 and a small ε₂.", "From 2.81 eV to 6.14 eV, ε₁ is negative for one polarisation and positive for another, and that is the widest of several such stretches. But to count as hyperbolic it has to be larger in size than ε₂ in both, and no such range is 0.05 eV wide. Within that stretch it comes nearest at 4.64 eV, where ε is 1.6 + 9.5i along a, 0.31 + 9.8i along b and −1.4 + 8.3i along c.", "ε₁ only grazes zero at the plasmon of 21.34 eV, so a small change in ε₁ would remove that crossing. At energies just above the plasmon it stays under 0.03, and it turns negative again at 21.77 eV. It then stays negative to the spectrum's end, at 24.00 eV.", "The remaining notes are on the crystal's structure and ground state.", "The crystal lies 16 meV per atom above another structure of this formula, one built by analogy with a form of Pd₂B, in space group Pnnm."]}, "run_times": {"this_property": ["r²SCAN single point with independent-particle optics (12 atoms, 384 k-points, 92 empty bands, k·p interpolation between 192 of the k-points): 77 s on 16 vCPUs (Intel Xeon)."]}}